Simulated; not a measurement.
{"formula": "Rb4IrO6", "space_group": "R-3c", "property": "a calculation that gave no result", "of": {"calculation": "magnetocrystalline anisotropy", "settings": {"functional": "r2SCAN", "self-consistent": false}}, "method": {"name": "magnetocrystalline anisotropy, for the crystal as relaxed in r²SCAN", "program": "dft"}, "notes": ["The remaining notes are on the crystal's structure and ground state.", "Without a U, r²SCAN can turn an insulating oxide or halide with moments into a metal.", "The magnetic orders were compared without spin–orbit coupling, which is strong on Ir, and can change which is lowest.", "r²SCAN can give a metal moments that are too large, or that the real one lacks, and can choose the wrong order."], "caution": "The crystal's structure or ground state is in some doubt; see the notes after the results.", "structure": {"cell": {"a": 10.463, "c": 13.44}, "sites": [["Rb", "6a", 0, 0, 0.25], ["Rb", "18e", 0.3574, 0, 0.25], ["Ir", "6b", 0, 0, 0], ["O", "36f", 0.0146, 0.1535, 0.4188]], "relaxed_in": "r²SCAN", "starting_structure": "a calculated one from the Alexandria database"}, "ground_state": {"method": "r²SCAN", "program": "dft", "energy_above_hull_meV_per_atom": 22, "magnetic_order": "ferromagnetic", "kind_of_order_is_decided_in_this_method": false}, "notes_on_the_results": {"notes": ["The anisotropy is not settled, since the spins' response to spin–orbit coupling comes out unstable. An unstable response may be the method's fault, or the calculated collinear order may be no minimum.", "The remaining notes are on the crystal's structure and ground state.", "The magnetic order is undecided, since the lowest states are too close to rank with confidence.", "A distortion to a lower symmetry strains the crystal by up to 0.5% and shifts atoms by up to 0.04 Å, which is averaged out in the structure that is given.", "The ground state's Fermi level lies about 0.2 eV above a gap of about 0.3 eV, with 2 electrons between them for every 22 atoms.", "Spin–orbit coupling takes the ground state's density of states at the Fermi level from 0.26 to 0.40 per eV per atom."]}, "run_times": {"this_calculation": ["r²SCAN single point with force-theorem magnetic anisotropy, stopped by an error, 3 runs (22 atoms, 108 k-points, spin-polarised): 2.3 to 3.5 min each on 16 vCPUs, summing to 8.9 min."]}}